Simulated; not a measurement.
{"formula": "RbMoO3(IO3)", "space_group": "Pna2_1", "property": "point defect", "of": {"defect": "Sr on Rb's site"}, "method": {"name": "HSE06 supercell at one k-point, with the atoms held where r²SCAN left them after a search in PBEsol, and corrected for its size", "program": "VASP 6.6.1, with our DFT code for the band gap and the permittivities, and pydefect 0.10.1 for the correction"}, "notes": ["Charges from +1 to −1 were calculated, in a supercell of 72 atoms whose images lie 10.7 Å apart. There, at one mean-value k-point, away from Γ, VASP relaxed eleven defect structures with PBEsol, and then, with r²SCAN, the best at each charge that the defect held. A relaxation stops, often at its first step in the second functional, once it is predicted to gain under 4 meV more in the first or 8 meV in the second, and that gain is counted. One that runs out of steps may have up to 50 meV left. The size correction (after Kumagai and Oba) uses a static permittivity of 9 to 22 by axis.", "Only the nearest neighbours are listed, so longer bonds may be left out.", "In such a compound of Mo, HSE06's gap may be too wide as well as too narrow, and the levels' depths err with it.", "The remaining notes are on the crystal's structure and ground state.", "The gap in r²SCAN is typically 20 to 30% too narrow, by our tests."], "caution": "Some of these results are doubtful; see the notes after them.", "values": {"host_band_gap_eV": 3.76, "stable_charges": [1, 0], "further_charges_may_be_stable": true, "transition_levels": [{"charges": "+1/0", "above_valence_band_eV": null, "below_conduction_band_eV": null}]}, "structure": {"cell": {"a": 7.744, "b": 10.315, "c": 7.38}, "sites": [["Rb", "4a", 0.0198, 0.1193, 0], ["Mo", "4a", 0.0073, 0.4697, 0.2326], ["I", "4a", 0.2219, 0.7407, 0.0678], ["O", "4a", 0.0611, 0.5183, 0.9744], ["O", "4a", 0.0717, 0.1556, 0.5623], ["O", "4a", 0.1319, 0.6516, 0.6687], ["O", "4a", 0.1359, 0.6596, 0.2705], ["O", "4a", 0.2016, 0.3916, 0.2653], ["O", "4a", 0.2193, 0.39, 0.684]], "relaxed_in": "r²SCAN", "starting_structure": "a measured one from the Crystallography Open Database"}, "ground_state": {"method": "r²SCAN", "program": "our DFT code", "energy_above_hull_meV_per_atom": 0, "magnetic_order": "none"}, "notes_on_the_results": {"notes": ["VASP then ran HSE06 on two of the defect's structures and on the perfect cell, with the atoms held. Those are the states that were stable in r²SCAN or might become so, and the hybrid hasn't tested any other charge. The valence-band top is the perfect cell's highest level, moved by r²SCAN's step from its k-point to the true top, and the gap of 3.8 eV is HSE06's by our DFT code. These values leave out spin–orbit coupling, which hardly changes the ground state's gap.", "As the Fermi level rises through the gap, the defect's charge goes from +1 to 0. (+1/0) isn't settled: at a charge of 0, the study in r²SCAN, with self-interaction taken out, traps its electron, and the hybrid binds it less than that study does, and by under 0.6 eV if at all, on a structure from that study. It isn't known whether the defect can turn negative.", "Counting from the valence-band top, the study from r²SCAN's energies, in the same gap, has (+1/0) at 2.79 eV. That study's energy at a charge of 0 isn't plain r²SCAN's, whose self-interaction tends to spread a carrier. The trapped electron's energy is taken from its orbital, as calculated in the same structure without that carrier.", "At a charge of +1, it has 7 O at 2.51 to 3.29 Å, where Rb had 9 O at 2.92 to 3.39 Å (of which 3 O are now 4.00 to 4.12 Å away), and lies 1.0 Å off the site.", "With self-interaction taken out, the study in r²SCAN traps an electron 0.97 eV from the conduction-band bottom, at a charge of 0. Methods can differ by half an eV or more on such a carrier, even on one structure.", "At a charge of −1 the extra electrons spread widely from each of the search's usual starting structures that settled in PBEsol, whose conduction band lies too low. So four distorted starting structures were relaxed again at a k-point where that band lies 0.12 eV higher. None gave a settled structure with those electrons localised in the gap. A DX centre isn't ruled out.", "These further numbers aren't settled. A state at a charge of 0 isn't counted, since a carrier is bound less than in r²SCAN with its self-interaction taken out. If it is counted, then by HSE06's own states, at +1 and 0, (+1/0) lies 0.58 eV below the conduction-band bottom.", "No starting structure put a second electron into the first one's distortion, so a state with two may lie lower than any here, which would deepen its level or add one."], "on_the_method": {"known_error": "Twenty donors' levels were 0.13 eV from measured ones on average, but the eight deeper than 0.1 eV were 0.3 off and the worst 1.2."}}, "run_times": {"this_property": ["Our DFT code, r²SCAN single point (36 atoms, 3×3×3 k-mesh): 49 s on 4 vCPUs (Intel Xeon).", "Our DFT code, HSE06 single point with band energies (36 atoms, 3×3×3 k-mesh, bands at 2 k-points): 3.5 min on 32 vCPUs (Intel Xeon).", "Our DFT code, r²SCAN single point with band energies (36 atoms, 32 k-points, bands at 4 k-points): 21 s on 16 vCPUs (Intel Xeon).", "Our DFT code, r²SCAN DFPT Γ-point phonons, permittivity and Born charges with their ground state (36 atoms, 36 k-points, further k-points of its own for the field's response): 7.3 min on 16 vCPUs (Intel Xeon).", "pydefect, finite-size charge corrections, 22 runs: 2 to 4 s each on 4 vCPUs, summing to 53 s.", "Its runs, timed or not, include those on the perfect crystal, and the semilocal search for the defect's structures."]}}